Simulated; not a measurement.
{"formula": "C", "space_group": "P6_3/mmc", "property": "relaxed structure and ground state", "method": {"name": "LDA", "program": "dft", "in_general": "The crystal is relaxed with density functional theory in a plane-wave PAW code, using LDA, the local density approximation, with spin. DFT starts from a learned potential's guess (PET-MAD or PET-OMat) where that lies near the starting structure, and from the starting structure too where the guess goes far. A few collinear magnetic orders are tried wherever a moment survives, and the relaxation keeps the starting symmetry unless such an order lowers it. All this is at 0 K, for perfectly ordered crystals, without zero-point energy, spin–orbit coupling, a Hubbard U or long-range dispersion forces."}, "values": {"volume_Å3_per_atom": 8.61, "density_g_per_cm3": 2.32, "formation_energy_eV_per_atom": 0.0, "band_gap_eV": 0.0, "magnetic_order": "none"}, "structure": {"cell": {"a": 2.445, "c": 6.651}, "sites": [["C", "2b", 0, 0, 0.25], ["C", "2c", "1/3", "2/3", 0.25]], "relaxed_in": "LDA", "starting_structure": "a measured one from the Crystallography Open Database", "before_relaxation": {"space_group": "P6_3/mmc", "cell": {"a": 2.464, "c": 6.711}, "sites": [["C", "2b", 0, 0, 0.25], ["C", "2c", "1/3", "2/3", 0.25]]}}, "measured": ["Measured at an unlisted temperature: a = 2.464 Å and c = 6.711 Å (Trucano and Chen, Nature, 1975; COD 9011577). The relaxed volume is 2.4% smaller."], "notes_on_the_results": {"notes": ["Relaxed C: space group P6_3/mmc, 4 atoms in the primitive cell, 8.61 Å³ per atom, 2.32 g/cm³", "Neighbours: C1 has 3 C at 1.41 Å. C2 has 3 C at 1.41 Å.", "The strongest bonds, judged by their lengths, form layers, and the shortest contact between those is C–C at 3.33 Å.", "DFT ends in this structure both from the starting structure and from a learned potential's guess.", "Formation energy: 0.000 eV per atom, from graphite (space group P6_3/mmc).", "Magnetism: no moments survive from a start with parallel spins.", "Band gap (LDA): none, as the valence and conduction bands overlap, by at least 0.03 eV. The density of states at the Fermi level, averaged over about 0.1 eV, is under 0.02 per eV per atom."]}, "run_times": {"this_calculation": ["LDA single point, 2 runs (4 atoms, spin-polarised): 1 s (300 k-points) and 1 s (324 k-points) on 4 vCPUs (AMD EPYC).", "LDA relaxation, 6 runs (4 atoms): from 1 s (192 k-points, 4 steps) to 9 s (7,290 k-points, 4 steps) on 4 vCPUs (AMD EPYC), summing to 21 s.", "LDA single point with band energies, 4 runs (4 atoms, 1,536 k-points): from 1 s (bands at 8 k-points) to 4 s (bands at 1,471 k-points) on 4 vCPUs (AMD EPYC), summing to 9 s.", "Together these used 2.1 vCPU-minutes."]}}